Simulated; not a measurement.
{"formula": "Zn3Te2Se", "space_group": "Cc", "property": "point defect", "of": {"defect": "Se on Te's site", "site": ["Te", "4a", 0.3854, 0.253, 0.6371]}, "method": {"name": "HSE06 supercell at one k-point, with the atoms held where r²SCAN+rVV10 left them after a search in PBEsol, and corrected for its size", "program": "VASP 6.6.1, with our DFT code for the band gap and the permittivities, and pydefect 0.10.1 for the correction", "known_error": "This sort of defect wasn't checked systematically, but donors' levels deeper than 0.1 eV were 0.3 eV from measured ones on average, and anion vacancies' 0.5 eV."}, "notes": ["Charges from +2 to −2 were calculated, in a supercell of 48 atoms whose images lie 11.1 Å apart. There, at one mean-value k-point, away from Γ, VASP relaxed 16 defect structures with PBEsol, and then, with r²SCAN+rVV10, the best at each charge that the defect held. A relaxation stops, often at its first step in the second functional, once it is predicted to gain under 4 meV more in the first or 8 meV in the second, and that gain is counted. One that runs out of steps may have up to 50 meV left. The size correction (after Kumagai and Oba) uses a static permittivity of 10.1 to 10.2 by axis. Of two sites it is on the one that is lowest at a charge of 0, by 0.01 eV in PBEsol. Its other charges were started only there, and on another site its levels may differ.", "An electron that might trap itself beside it wasn't sought. Only the nearest neighbours are listed, so longer bonds may be left out.", "The remaining notes are on the crystal's structure and ground state.", "The gap in r²SCAN+rVV10 is typically 20 to 30% too narrow, by our tests.", "With spin–orbit coupling a gap in r²SCAN+rVV10 is usually too narrow, so it needn't be nearer the real one than the gap without."], "structure": {"cell": {"a": 7.269, "b": 12.589, "c": 7.265, "beta": 109.43}, "sites": [["Zn", "4a", 0, 0.0751, 0], ["Zn", "4a", 0.0044, 0.2396, 0.5187], ["Zn", "4a", 0.0268, 0.4165, 0.0199], ["Te", "4a", 0.3847, 0.0846, 0.1374], ["Te", "4a", 0.3854, 0.253, 0.6371], ["Se", "4a", 0.3853, 0.42, 0.1382]], "relaxed_in": "r²SCAN+rVV10", "starting_structure": "a calculated one from the Alexandria database"}, "values": {"host_band_gap_eV": 2.23, "stable_charges": [0], "transition_levels": []}, "ground_state": {"method": "r²SCAN+rVV10", "program": "our DFT code", "energy_above_hull_meV_per_atom": 13, "magnetic_order": "none"}, "notes_on_the_results": {"notes": ["VASP then ran HSE06 on one of the defect's structures and on the perfect cell, with the atoms held. Those are the states that were stable in r²SCAN or might become so, and the hybrid hasn't tested any other charge. The valence-band top is the perfect cell's highest level, moved by r²SCAN's step from its k-point to the true top, and the gap of 2.2 eV is HSE06's by our DFT code. These values leave out spin–orbit coupling, which narrows the ground state's gap by 0.21 eV.", "The defect is neutral at every Fermi level, with no level found in the gap. No positive state was found to be stable in the gap. No negative state was found to be stable in the gap.", "Counting from the valence-band top, the study from r²SCAN+rVV10's energies, in the same gap, has no level in the gap.", "At a charge of 0, it has 4 Zn at 2.49 Å, where Te had 4 Zn at 2.62 Å."]}, "run_times": {"this_property": ["Our DFT code, r²SCAN single point, 2 runs (12 atoms): 22 s (5×5×5 k-mesh) and 29 s (36 k-points) on 4 vCPUs.", "Our DFT code, r²SCAN single point with band energies, 2 runs (12 atoms, 36 k-points): 11 s (bands at 83 k-points) and 11 s (bands at 19 k-points) on 16 vCPUs (AMD EPYC).", "Our DFT code, r²SCAN single point with band energies (12 atoms, 4×4×4 k-mesh, bands at 4 k-points): 25 s on 4 vCPUs (AMD EPYC).", "Our DFT code, HSE06 single point with band energies (12 atoms, 36 k-points, bands at 2 k-points): 2.5 min on 16 vCPUs (AMD EPYC).", "Our DFT code, r²SCAN DFPT Γ-point phonons, permittivity and Born charges with their ground state (12 atoms, 60 k-points, 5×5×5 k-mesh for the density and further k-points of its own for the field's response): 3.7 min on 16 vCPUs (AMD EPYC).", "pydefect, finite-size charge corrections, 12 runs: 1 to 3 s each on 4 vCPUs (AMD EPYC), summing to 20 s.", "Its runs, timed or not, include those on the perfect crystal, and the semilocal search for the defect's structures."]}}